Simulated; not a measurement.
{"formula": "Ba2CaAg3Bi4", "space_group": "P-4m2", "property": "relaxed structure and formation energy", "method": {"name": "r²SCAN+rVV10", "program": "dft"}, "notes": ["A learned potential took the relaxation's first steps, and DFT finished it. No distortion of lower symmetry was looked for, except any that an order of spins or orbitals brings, so the crystal may be unstable against one.", "The values with spin–orbit coupling rest on a further run, with no atom moved. All the others leave it out. In our tests on four compounds of Pb, formation energies lay 0.12 eV per atom below measured enthalpies on average without the coupling, and 0.03 below with it.", "The hull is built from a list of measured and predicted phases of these elements, in the same method. Most of those were relaxed by a learned potential and then loosely by DFT, which in a few left the potential's cell as it was.", "In our tests the cohesive energies of 22 transition metals missed by 0.4 eV per atom on average, and a compound carries its elements' errors in proportion.", "Without spin–orbit coupling, which lowers free atoms of Tl, Pb, Bi and Po, the cohesive energy is too high.", "The states at the Fermi level are averaged over about 0.1 eV.", "A label such as Ag1 counts that element's sites, in the structure's order.", "The formation energy is relative to bcc Ba, fcc Ca, fcc Ag and rhombohedral Bi.", "Our list of phases has no other structure of this formula, so none was compared."], "structure": {"cell": {"a": 4.96, "c": 12.45}, "sites": [["Ba", "2g", 0, 0.5, 0.2659], ["Ca", "1a", 0, 0, 0], ["Ag", "1b", 0.5, 0.5, 0], ["Ag", "2g", 0, 0.5, 0.6275], ["Bi", "1c", 0.5, 0.5, 0.5], ["Bi", "1d", 0, 0, 0.5], ["Bi", "2g", 0, 0.5, 0.8532]], "relaxed_in": "r²SCAN+rVV10", "before_relaxation": {"source": "a calculated one from the Alexandria database", "space_group": "P-4m2", "cell": {"a": 5.014, "c": 12.727}, "sites": [["Ba", "2g", 0, 0.5, 0.2647], ["Ca", "1a", 0, 0, 0], ["Ag", "1b", 0.5, 0.5, 0], ["Ag", "2g", 0, 0.5, 0.629], ["Bi", "1c", 0.5, 0.5, 0.5], ["Bi", "1d", 0, 0, 0.5], ["Bi", "2g", 0, 0.5, 0.8534]]}}, "values": {"formation_energy_eV_per_atom": -0.645, "energy_above_hull_meV_per_atom": 32, "cohesive_energy_eV_per_atom": 3.28, "band_gap_eV": 0.0, "states_at_fermi_level_per_eV_per_atom": 0.13, "unenhanced_sommerfeld_coefficient_mJ_per_K2_per_mol_of_atoms": 0.31, "density_g_per_cm3": 7.99, "volume_Å3_per_atom": 30.64, "magnetic_order": "none", "formation_energy_with_spin_orbit_eV_per_atom": -0.619, "band_gap_with_spin_orbit_eV": 0.0, "states_at_fermi_level_with_spin_orbit_per_eV_per_atom": 0.15, "dimensions_of_bonding": 3, "is_polar": false, "nearest_neighbours_Å": {"Ag–Bi": 2.81, "Ca–Bi": 3.08, "Ba–Ag": 3.75}, "neighbours": {"Ba": "6 Ag (4 at 3.75 and 2 at 4.14 Å), 8 Bi (4 at 3.81 and 4 at 3.83 Å) and 2 Ca at 4.14 Å", "Ca": "4 Bi at 3.08 Å, 4 Ag at 3.51 Å and 4 Ba at 4.14 Å", "Ag1": "4 Bi at 3.08 Å, 4 Ca at 3.51 Å and 4 Ba at 4.14 Å", "Ag2": "5 Bi (1 at 2.81 and 4 at 2.94 Å) and 4 Ba at 3.75 Å", "Bi1 and Bi2": "4 Ag at 2.94 Å, 4 Bi at 3.51 Å and 4 Ba at 3.83 Å [distorted cuboctahedron]", "Bi3": "3 Ag (1 at 2.81 and 2 at 3.08 Å), 2 Ca at 3.08 Å and 4 Ba at 3.81 Å"}, "lowest_mixture_of_other_formulas": [{"formula": "BaBi2", "space_group": "P2_1/m", "share_of_atoms": 0.3, "formation_energy_eV_per_atom": -0.817, "structure_is_by_analogy": true}, {"formula": "BaAgBi", "space_group": "P6_3/mmc", "share_of_atoms": 0.3, "formation_energy_eV_per_atom": -0.791, "structure_is_from": "the Materials Project"}, {"formula": "CaAgBi", "space_group": "P6_3mc", "share_of_atoms": 0.3, "formation_energy_eV_per_atom": -0.65, "structure_is_from": "the Materials Project"}, {"formula": "Ag", "share_of_atoms": 0.1}], "energy_above_that_mixture_meV_per_atom": 32}, "notes_on_the_results": {"notes": ["No lower state came from starting with parallel spins."], "on_the_method": {"known_error": "On compounds with a large volume per atom in our tests, it missed measured formation enthalpies by 0.06 eV per atom and volumes by 1.7% on average. Its competing phases and elements may have used any of our builds. Put on one zero, their energies agreed within 0.13 meV per atom in nine of ten, but about one magnetic run in fifty ended in another state."}}, "run_times": {"relaxation_and_ground_state": ["The learned potential PET-MAD, first guess at the structure, which DFT may not use (10 atoms): 12 s on 4 vCPUs (Intel Xeon).", "r²SCAN+rVV10 single point, 5 runs (10 atoms): from 14 s (100 k-points, light settings) to 26 s (294 k-points) on 4 vCPUs (AMD EPYC), summing to 1.7 min.", "r²SCAN+rVV10 relaxation (10 atoms, 128 k-points, 5 steps): 13 s on 16 vCPUs (AMD EPYC).", "r²SCAN+rVV10 single point with band energies (10 atoms, 144 k-points, bands at 102 k-points): 23 s on 16 vCPUs (AMD EPYC).", "r²SCAN+rVV10 single point with density of states (10 atoms, 64 k-points, 512-point k-mesh for the density of states): 13 s on 16 vCPUs (AMD EPYC).", "r²SCAN+rVV10+SOC single point with density of states (10 atoms, 64 k-points, 512-point k-mesh for the density of states): 37 s on 16 vCPUs (AMD EPYC).", "Together these used 30 vCPU-minutes."]}}